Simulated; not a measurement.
{"material": "amorphous Ga₅₀Ge₃₀W₂₀ oxide", "nominal_atomic_percent": {"Ga": 16.95, "Ge": 10.17, "O": 66.1, "W": 6.78}, "how_its_cells_were_made": "The learned potential PET-MAD-S 1.6 cooled 6 melts of about 100 atoms (starting temperature 3300 to 3900 K) at 73 to 86 K/ps, with its pressure corrected to DFT's, to 45% of their starting temperature, and then to 300 K in a few ps. VASP, in r²SCAN+rVV10 without spin, then relaxed each glass's atoms and volume at 0 K. Springs kept the hot anions from pairing. So fast a quench leaves more disorder than a real glass has, and the composition may really crystallise or unmix.", "cell": "Number 1 of 6. One cell's values scatter about the glass's.", "atoms_in_the_cell": {"Ga": 16, "Ge": 10, "O": 65, "W": 7}, "structure": {"method": "A learned potential's quench, last relaxed in r²SCAN+rVV10 by our DFT code.", "cubic_cell_side_angstrom": 11.036, "positions_angstrom": {"Ga": [[5.39, 0.89, 6.46], [6.3, 3.11, 8.64], [3.32, 3.0, 6.51], [0.3, 10.9, 9.49], [4.25, 4.15, 1.16], [5.86, 4.33, 5.75], [9.5, 8.58, 8.3], [4.6, 10.4, 3.97], [10.93, 0.08, 1.8], [3.26, 8.07, 2.49], [3.14, 5.01, 4.03], [9.58, 6.55, 5.93], [8.14, 3.78, 0.53], [8.54, 7.66, 0.75], [7.67, 0.06, 8.53], [0.65, 1.42, 6.74]], "Ge": [[3.09, 1.28, 8.85], [2.77, 10.98, 0.5], [5.62, 1.6, 10.93], [0.53, 4.35, 5.17], [4.73, 9.61, 8.57], [5.07, 6.55, 7.96], [9.97, 2.91, 2.96], [3.52, 4.69, 9.24], [3.67, 1.91, 2.74], [8.81, 0.92, 10.97]], "O": [[5.69, 5.19, 1.47], [0.13, 9.8, 3.03], [8.03, 9.52, 7.63], [0.06, 1.79, 2.3], [7.13, 1.13, 5.56], [3.27, 10.47, 9.02], [7.6, 6.85, 2.2], [4.09, 3.9, 5.12], [10.12, 7.86, 1.58], [10.24, 4.84, 6.14], [9.45, 0.09, 9.54], [8.51, 3.58, 2.29], [2.43, 8.61, 7.13], [4.83, 1.99, 9.38], [1.41, 2.88, 5.86], [6.61, 6.82, 8.94], [1.05, 8.31, 4.82], [10.35, 8.11, 6.61], [5.07, 7.81, 1.66], [2.78, 3.4, 8.28], [5.23, 4.68, 8.85], [0.93, 10.84, 5.95], [9.36, 2.25, 4.52], [6.04, 7.85, 4.24], [4.33, 1.23, 4.2], [5.38, 5.93, 6.4], [5.8, 10.95, 8.06], [8.93, 7.82, 9.97], [2.62, 0.68, 2.13], [4.72, 0.09, 0.25], [6.58, 3.13, 10.73], [7.7, 3.87, 6.07], [5.41, 2.82, 6.88], [5.34, 8.95, 10.07], [9.31, 2.56, 10.85], [3.11, 4.54, 10.9], [3.48, 1.19, 7.01], [5.66, 10.35, 2.44], [7.62, 1.85, 7.99], [1.23, 1.13, 8.48], [0.91, 10.65, 0.22], [9.91, 1.65, 6.99], [8.11, 9.5, 4.76], [1.58, 7.25, 2.41], [7.82, 7.2, 6.11], [3.15, 3.64, 2.66], [7.1, 0.55, 10.49], [0.13, 9.47, 8.37], [9.44, 6.42, 8.03], [7.28, 9.03, 0.78], [0.05, 4.15, 3.5], [9.17, 11.01, 1.32], [3.33, 9.19, 3.87], [6.4, 5.09, 4.08], [1.79, 5.52, 5.08], [10.02, 6.96, 4.12], [2.65, 1.45, 10.58], [5.14, 8.31, 7.44], [5.51, 10.19, 5.58], [7.8, 4.37, 8.69], [4.03, 6.34, 3.2], [3.33, 9.32, 0.94], [3.43, 6.37, 8.65], [4.9, 2.36, 1.45], [8.45, 5.57, 0.0]], "W": [[6.03, 6.34, 2.89], [8.42, 2.23, 6.09], [0.08, 7.98, 3.09], [6.9, 8.69, 5.62], [5.54, 9.41, 0.87], [8.18, 6.01, 9.22], [0.96, 9.09, 6.43]]}}, "density": {"method": "The volume that VASP's r²SCAN+rVV10 gave after the learned potential's quench.", "known_error": "It was 4% from the measured density (root mean square) in 45 oxide glasses and dense films.", "g_per_cm3": 5.15}, "thermal_conductivity": {"method": "Calculated by the harmonic theory of Allen and Feldman, in r²SCAN+rVV10 without spin, by our plane-wave PAW DFT code. That relaxed the cell's atoms again at its volume, to 0.003 eV/Å, and found its force constants by perturbation theory, at 500 eV and Γ. They were interpolated to 4×4×4 wavevectors, with the long-ranged forces of the Born charges. A mode's diffusivity sums its couplings to the others by the heat flux, and we gave that sum's delta function a Gaussian's standard deviation of 1.1 meV, which is four spacings of the lower half of the modes. The modes have Bose–Einstein statistics, and the structure is frozen at every temperature. Anharmonicity, the long free paths of sound waves, any electrons' heat and a film's interfaces are left out.", "known_error": "It usually reads low, and it failed its check on films. For about 55 bulk oxide glasses at room temperature, it gave a median 0.8 of the measured value, and 0.65 to 1.1 for eight in ten. About a quarter of those were measured as diffusivities, which we multiplied by our own heat capacities. For 19 oxide and nitride films the median was 0.8 too, but that range was 0.5 to 1.6, and it predicted the changes between one laboratory's films no better than assuming none. In–Zn and In–Ga–Zn oxides read 0.45 to 0.75, and no oxide of Hf or Zr could be checked. Other temperatures are nearly unchecked, and the cold values can be much lower still, as Si₃N₄'s was at 100 K.", "at_300_k_w_per_m_k": 0.588, "along_x_y_and_z_at_300_k_w_per_m_k": [0.538, 0.596, 0.631], "by_temperature_w_per_m_k": {"100 K": 0.331, "150 K": 0.434, "200 K": 0.503, "250 K": 0.553, "300 K": 0.588, "400 K": 0.635, "500 K": 0.663, "600 K": 0.68}}, "dielectric_response": {"method": "Perturbation theory in r²SCAN+rVV10 by our DFT code, on a shifted 2×2×2 mesh, with the ions' part from the harmonic modes at Γ. One soft mode can dominate that part in a cell.", "known_error": "These weren't themselves checked against measurements. In 356 oxide cells both constants were a median 2% above those of a method in VASP, whose static constant erred by about 25% against measured oxides. That one was 1.6 to 1.8 times too high for five of nine films with much La or Zr, and only 0.4 to 0.6 of the four highest measured constants, those of Nb₂O₅, SrTa₂O₆, LaLuO₃ and a bismuth borate.", "electronic_dielectric_constant": 3.39, "static_dielectric_constant": 10.2, "mean_born_charges_e": {"Ga": 3.17, "Ge": 3.51, "O": -1.9, "W": 5.4}}, "run_times": ["r²SCAN+rVV10 relaxation, perturbation theory with a field and Allen–Feldman sums in our DFT code (98 atoms): 528 s on 16 vCPUs (AMD EPYC)."]}